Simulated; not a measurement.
{"formula": "LaRhPN", "space_group": "P4/nmm", "property": "optical response and colour of a metal", "method": {"name": "r²SCAN", "program": "dft", "known_error": "In our tests on 21 metals, its reflectance near 633 nm missed the measured one by 4 percentage points in the median, but by 19 to 28 in copper, TiN and AuAl₂, and in an earlier test by 38 in VN."}, "notes": ["The spectrum is that of independent particles, without local fields or spin–orbit coupling. The free electrons' damping isn't calculated, but taken as 0.1 eV. The transitions between bands are smeared by 0.1 eV, and their lifetimes, which would smooth peaks and dips, are left out.", "A reflectance is a flat surface's at normal incidence, and the colour is that of its mirror reflection in daylight. They and ε are means over polarisations. The film is free-standing and has that mean ε, and the sunlight is AM1.5G. The sphere is far smaller than the wavelength, and a value for a range is a mean over photon energy. The dip is the lowest clear local minimum from 390 to 750 nm, and its place is only rough.", "r²SCAN misplaces the f levels of La, so the transitions from or to them are unreliable.", "The lowest plasmon is taken as the first energy at which ε₁ rises through zero with an ε₂ under 2, or under 5 if that zero is sharp. The strongest peak of energy loss can lie far higher. Over 8 eV ε₁ often grazes zero, so the plasmon can be many eV wide, and another zero could have counted. Its energy hasn't been tested against measurement."], "values": {"unscreened_plasma_energy_of_free_electrons_eV": 2.71, "least_unscreened_plasma_energy_over_polarisations_eV": 2.39, "polarisation_of_plasmon_and_onset": "along c", "lowest_plasmon_eV": 15.75, "interband_onset_eV": null, "reflectance_percent": {"450 nm": 32, "550 nm": 27, "633 nm": 31, "650 nm": 32}, "permittivity_at_633_nm": {"ε1": 4.7, "ε2": 7.6}, "dip_in_reflectance": {"wavelength_nm": 570, "reflectance_percent": 27}, "interband_ε2": {"0.5 eV": 24, "0.75 eV": 20, "1 eV": 12, "1.25 eV": 9.0, "1.5 eV": 6.9, "2 eV": 7.2, "3 eV": 8.1, "5 eV": 7.5}, "colour_CIELAB": {"L*": 60, "a*": 3, "b*": -5, "C*": 6}, "sunlight_absorbed_by_an_opaque_piece_percent": 62, "daylight_through_a_10_nm_film_percent": 53, "width_of_hyperbolic_range_eV": 0.0, "absorption_of_a_small_sphere_in_water_um2_per_um3": {"400 to 700 nm": 11, "700 to 1350 nm": 9.7}, "mean_interband_ε2_from_800_to_2500_nm": 14}, "structure": {"origin_choice": 2, "cell": {"a": 3.92, "c": 8.229}, "sites": [["La", "2c", 0.25, 0.25, 0.3369], ["Rh", "2a", 0.75, 0.25, 0], ["P", "2c", 0.25, 0.25, 0.8417], ["N", "2c", 0.25, 0.25, 0.6369]], "relaxed_in": "r²SCAN", "starting_structure": "a calculated one from the Alexandria database"}, "ground_state": {"method": "r²SCAN", "program": "dft", "energy_above_hull_meV_per_atom": 0, "magnetic_order": "none"}, "notes_on_the_results": {"notes": ["The free electrons' plasma energy is 2.71 eV (2.4 across c and 3.3 along c). The plasmon is given for light polarised along c, where the crystal conducts best. That polarisation's ε₁ first rises through zero at 1.49 eV, but with an ε₂ of 9.3 that is too damped to count as a plasmon. The lowest zero that is sharp, or has little loss, is the plasmon at 15.75 eV.", "Up to 8 eV, the mean ε₂ of the transitions between bands has local peaks of 11 at 3.4 eV and 8.0 at 6.1 eV. For light polarised along c, the ε₂ of the transitions between bands is already over 1 at 0.3 eV, the lowest energy that is looked at, so no onset is given. A clear window, in which it stays under 1 just above the plasmon, is looked for only where the plasmon lies under 5 eV.", "Between 0.5 and 5 eV, a small sphere of it in water absorbs with its most prominent peak at 2.02 eV, where its cross-section for each volume is 13 μm² per μm³ and ε is 4.6 + 7.1i. By 5 eV that cross-section has risen further, to 41. The sphere's plasmon needs ε₁ near −3.5 and a small ε₂.", "From 1.06 eV to 1.49 eV, ε₁ is negative for one polarisation and positive for another, and that is the widest of several such stretches. But to count as hyperbolic it has to be larger in size than ε₂ in both, and no such range is 0.05 eV wide. Within that stretch it comes nearest at 1.16 eV, where ε is 2.3 + 9.0i across c and −3.2 + 12i along c."]}, "run_times": {"this_property": ["r²SCAN single point with independent-particle optics (8 atoms, 486 k-points, 113 bands, k·p interpolation between the k-points): 69 s on 4 vCPUs (AMD EPYC)."]}}